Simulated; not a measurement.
{"formula": "InAlN2", "space_group": "Pna2_1", "property": "point defect", "of": {"defect": "Si on Al's site"}, "method": {"name": "HSE06 supercell at one k-point, with the atoms held where r²SCAN left them after a search in PBEsol, and corrected for its size", "program": "VASP 6.6.1, with our DFT code for the band gap and the permittivities, and pydefect 0.10.1 for the correction", "known_error": "Twenty donors' levels were 0.13 eV from measured ones on average, but the eight deeper than 0.1 eV were 0.3 off and the worst 1.2."}, "notes": ["Charges from +1 to −1 were calculated, in a supercell of 64 atoms whose images lie 10.3 Å apart. There, at one mean-value k-point, away from Γ, VASP relaxed eight defect structures with PBEsol, and then, with r²SCAN, the best at each charge that the defect held. A relaxation stops, often at its first step in the second functional, once it is predicted to gain under 4 meV more in the first or 8 meV in the second, and that gain is counted. One that runs out of steps may have up to 50 meV left. The size correction (after Kumagai and Oba) uses a static permittivity of 9.7 to 11.2 by axis.", "Only the nearest neighbours are listed, so longer bonds may be left out.", "The remaining notes are on the crystal's structure and ground state.", "The gap in r²SCAN is typically 20 to 30% too narrow, by our tests."], "caution": "Some of these results are doubtful; see the notes after them.", "structure": {"cell": {"a": 5.714, "b": 6.646, "c": 5.359}, "sites": [["In", "4a", 0.0908, 0.1235, 0], ["Al", "4a", 0.0761, 0.6256, 0.0028], ["N", "4a", 0.0596, 0.6032, 0.3545], ["N", "4a", 0.1042, 0.147, 0.4061]], "relaxed_in": "r²SCAN", "starting_structure": "a calculated one from the Materials Project"}, "values": {"host_band_gap_eV": 2.78, "stable_charges": [1, 0], "transition_levels": [{"charges": "+1/0", "above_valence_band_eV": 2.75, "below_conduction_band_eV": 0.03, "kind": "shallow donor"}]}, "ground_state": {"method": "r²SCAN", "program": "our DFT code", "energy_above_hull_meV_per_atom": 14, "magnetic_order": "none"}, "notes_on_the_results": {"notes": ["VASP then ran HSE06 on two of the defect's structures and on the perfect cell, with the atoms held. Those are the states that were stable in r²SCAN or might become so, and the hybrid hasn't tested any other charge. The valence-band top is the perfect cell's highest level, moved by r²SCAN's step from its k-point to the true top, and the gap of 2.8 eV is HSE06's by our DFT code.", "As the Fermi level rises through the gap, the defect's charge goes from +1 to 0. (+1/0) is shallow: no deeper state of its electron was found, and a hydrogen-like model with a calculated band mass of 0.23 free-electron masses binds it by roughly 0.03 eV. No negative state was found to be stable in the gap.", "Counting from the valence-band top, the study from r²SCAN's energies, in the same gap, has (+1/0) shallow, about 0.03 eV from the conduction-band bottom by a hydrogen-like model.", "At a charge of +1, it has 4 N at 1.78 Å, where Al had 4 N at 1.90 Å.", "In HSE06 some of the charge is in a band at a charge of 0, so that state is left out.", "At a charge of −1 the extra electrons spread widely from each of the search's usual starting structures that settled in PBEsol, whose conduction band lies too low. So four distorted starting structures were relaxed again at a k-point where that band lies 0.76 eV higher. None gave a settled structure with those electrons localised in the gap. A DX centre isn't ruled out.", "These further numbers aren't settled. A state at a charge of 0 isn't counted, since some of the charge is in a band. If it is counted, then by HSE06's own states, at +1 and 0, (+1/0) lies 0.70 eV inside the conduction band. The energy of so spread an electron depends on the cell. At its one k-point, the perfect crystal's lowest empty level lies 1.11 eV above the conduction-band bottom, and the electron gains up to 0.16 eV by exchange with itself.", "A shallow level's depth isn't the hybrid's own, since the model takes its mass and permittivity from the study in r²SCAN. HSE06 often makes so wide a gap too narrow, by a few tenths of an eV or, in the widest, by over 2 eV, so levels may lie further from one edge or both than is given, and one just inside the true gap may be missed."]}, "run_times": {"this_property": ["Our DFT code, r²SCAN single point (16 atoms, 48 k-points): 12 s on 4 vCPUs (Intel Xeon 6975P-C).", "Our DFT code, HSE06 single point with band energies (16 atoms, 54 k-points, bands at 2 k-points): 54 s on 16 vCPUs (AMD EPYC).", "Our DFT code, r²SCAN single point with band energies (16 atoms, 108 k-points, bands at 4 k-points): 10 s on 4 vCPUs (AMD EPYC 9R45).", "Our DFT code, r²SCAN DFPT Γ-point phonons, permittivity and Born charges with their ground state (16 atoms, 72 k-points, further k-points of its own for the field's response): 5 s on one H100 GPU.", "pydefect, finite-size charge corrections, 8 runs: 2 to 3 s each on 4 vCPUs, summing to 18 s.", "Its runs, timed or not, include those on the perfect crystal, and the semilocal search for the defect's structures."]}}